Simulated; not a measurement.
{"formula": "Na3Sc3PuS8", "space_group": "R-3m", "property": "Bader charges", "method": {"name": "r²SCAN, with Bader's analysis of the density", "program": "our DFT code", "known_error": "In our tests on over 100 crystals, our DFT code's and VASP's mean charges of an element differed by 0.01 e in the median, and by about 0.3 e at most, in perchlorates, where our DFT code's match a calculation with all the electrons."}, "notes": ["Sites are numbered by element in the order of the structure's list, and are given only where an element's atoms differ by 0.05 e or more.", "A Bader charge is not an oxidation state: in a salt it's usually smaller, and in an alloy it also counts how the atoms share the space.", "Our own script averages the atoms' charges, and gives any maximum of the density on a bond between two like atoms of a non-metal or metalloid to those atoms.", "The values leave out spin–orbit coupling.", "The remaining notes are on the crystal's structure and ground state.", "A partly filled 5f shell has several states in r²SCAN, and a calculation can end in one that is up to 0.1 eV per atom above the lowest, with another gap and another ranking of the magnetic orders.", "r²SCAN puts the filled 5f levels of plutonium too high and the empty ones too low, so the real gap may be much wider than r²SCAN's.", "With spin–orbit coupling a gap in r²SCAN is usually too narrow, so it needn't be nearer the real one than the gap without.", "r²SCAN can choose the wrong magnetic order, or give one to a crystal that really has none."], "caution": "The crystal's structure or ground state is in some doubt; see the notes after the results.", "values": {"mean_charges_e": {"Na": 0.87, "Sc": 1.89, "Pu": 1.93, "S": -1.27}, "charges_of_unlike_sites_e": {"S1": -1.38, "S2": -1.24}, "mean_basin_volumes_Å3": {"Na": 9.3, "Sc": 10.2, "Pu": 18.2, "S": 31.6}}, "structure": {"cell": {"a": 7.6, "c": 19.816}, "sites": [["Na", "9d", 0.5, 0, 0.5], ["Sc", "9e", 0.5, 0, 0], ["Pu", "3a", 0, 0, 0], ["S", "6c", 0, 0, 0.2611], ["S", "18h", 0.1619, 0.8381, 0.5942]], "relaxed_in": "r²SCAN", "starting_structure": "a calculated one from the Alexandria database"}, "ground_state": {"method": "r²SCAN", "program": "our DFT code", "energy_above_hull_meV_per_atom": 30, "magnetic_order": "ferromagnetic", "kind_of_order_is_decided_in_this_method": false}, "notes_on_the_results": {"notes": ["The remaining notes are on the crystal's structure and ground state.", "The ground state's moments on plutonium are the spins alone, without the orbital moments that spin–orbit coupling brings. The real moments on plutonium, and their order, may be quite different, or they may vanish.", "The magnetic order is undecided, since the lowest states are too close to rank with confidence.", "The gap depends on the order: in r²SCAN and on the same k-points, another state, with opposed spins and no net moment, has a gap that is 0.19 eV wider."]}, "run_times": {"this_property": ["Our DFT code, r²SCAN single point with Bader charges (30 atoms, 64 k-points, spin-polarised): 2.6 min on 16 vCPUs (Intel Xeon)."]}}